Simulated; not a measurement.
{"series": "Exchange of hfac in M(hfac) with H2O, in the gas", "what_changes": "the central atom, M", "about": "These values are gathered from the members' own records, and the series may have further members that aren't given here. A pair of members is compared in the methods that have both. The methods disagree on it if two put it in opposite orders, each by more than any stated margin, and it's otherwise too close to tell if one is within that margin. Signs are counted likewise. A percentage is null where the mean size is within the margin. Agreement between methods doesn't show that they're right.", "quantities": [{"quantity": "the reaction's enthalpy at 298 K, in kJ/mol", "methods_and_checks": ["Single points, in Gaussian bases, on PBE0-D3(BJ) structures, with shared vibrational and spin–orbit terms. CCSD(T) is in a triple-zeta basis, with MP2's correction to quadruple zeta. A member may never have been made. The check that follows covers only the members that are marked as within it. On 30 measured exchange enthalpies (nearly all the mean, per ligand, of replacing all of a centre's halides, methyls or hydrides with HF or water), ωB97M-V is off by a mean of 5 kJ/mol (11%), and passes the marks that were set beforehand."], "members": [{"member": "Li(hfac)", "ωB97M-V": 180.1, "PBE0-D3(BJ)": 182.8, "r²SCAN-D4": 183.0, "ωB97M(2)": 179.0, "CCSD(T)": 179.5}, {"member": "Cu(hfac)", "note": "CCSD(T) is unsure for Cu(OH), whose T1 diagnostic is 0.041.", "ωB97M-V": 132.4, "PBE0-D3(BJ)": 130.7, "r²SCAN-D4": 133.1, "ωB97M(2)": 139.1, "CCSD(T)": 150.4}, {"member": "Ag(hfac)", "ωB97M-V": 129.0, "PBE0-D3(BJ)": 120.1, "r²SCAN-D4": 117.6, "ωB97M(2)": 126.9, "CCSD(T)": 127.3}, {"member": "Ga(hfac)", "ωB97M-V": 65.5, "PBE0-D3(BJ)": 65.1, "r²SCAN-D4": 65.8, "ωB97M(2)": 64.6, "CCSD(T)": 65.3}, {"member": "In(hfac)", "ωB97M-V": 95.3, "PBE0-D3(BJ)": 93.8, "r²SCAN-D4": 95.7, "ωB97M(2)": 94.8, "CCSD(T)": 97.3}], "agreement": {"margin": 4.0, "all methods": {"on_each_member's_sign": {"agree": 5, "disagree": 0}, "on_each_pair's_order": {"agree": 9, "disagree": 0, "too_close_to_tell": 1}}, "PBE0-D3(BJ) against ωB97M-V": {"on_each_member's_sign": {"agree": 5, "disagree": 0}, "on_each_pair's_order": {"agree": 9, "disagree": 0, "too_close_to_tell": 1}, "mean_difference": -1.96, "mean_absolute_difference_as_percent_of_the_mean_size": 2.5, "mean_absolute_difference_in_changes_between_members_as_percent_of_their_mean_size": 9.2}, "r²SCAN-D4 against ωB97M-V": {"on_each_member's_sign": {"agree": 5, "disagree": 0}, "on_each_pair's_order": {"agree": 9, "disagree": 0, "too_close_to_tell": 1}, "mean_difference": -1.42, "mean_absolute_difference_as_percent_of_the_mean_size": 2.6, "mean_absolute_difference_in_changes_between_members_as_percent_of_their_mean_size": 10.9}, "ωB97M(2) against ωB97M-V": {"on_each_member's_sign": {"agree": 5, "disagree": 0}, "on_each_pair's_order": {"agree": 9, "disagree": 0, "too_close_to_tell": 1}, "mean_difference": 0.42, "mean_absolute_difference_as_percent_of_the_mean_size": 1.9, "mean_absolute_difference_in_changes_between_members_as_percent_of_their_mean_size": 6.8}, "CCSD(T) against ωB97M-V": {"on_each_member's_sign": {"agree": 5, "disagree": 0}, "on_each_pair's_order": {"agree": 9, "disagree": 0, "too_close_to_tell": 1}, "mean_difference": 3.5, "mean_absolute_difference_as_percent_of_the_mean_size": 3.7, "mean_absolute_difference_in_changes_between_members_as_percent_of_their_mean_size": 15.8}}}]}